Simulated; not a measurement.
{"formula": "ZrS3", "space_group": "P2_1/m", "property": "point defect", "of": {"defect": "S vacancy", "site": ["S", "2e", 0.0274, 0.25, 0.8285]}, "method": {"name": "r²SCAN+rVV10 supercell at one k-point, searched from several starting structures in PBEsol, corrected for its size, and set against HSE06's band edges", "program": "VASP 6.6.1, with our DFT code for the band edges and the permittivity, and pydefect 0.10.1 for the correction", "known_error": "Seven anion vacancies' levels were 0.6 eV from measured ones on average; formation energies were 0.5 eV off for Schottky and Frenkel pairs, nearly all in halides, and a like calculation of neutral oxygen vacancies was 0.8 eV off."}, "notes": ["Charges from +2 to −2 were calculated, in a supercell of 48 atoms whose images lie 9.8 Å apart. There, at one mean-value k-point, away from Γ, VASP relaxed nine defect structures with PBEsol, and then, with r²SCAN+rVV10, the best at each charge that the defect held. A relaxation stops, often at its first step in the second functional, once it is predicted to gain under 4 meV more in the first or 8 meV in the second, and that gain is counted. One that runs out of steps may have up to 50 meV left. The size correction (after Kumagai and Oba) uses a static permittivity of 6.0 to 15.4 by axis. Of three sites it is on the one that is lowest at a charge of 0, by 0.00 and 2.86 eV in PBEsol. Its other charges were started only there, and on another site its levels may differ.", "Only the nearest neighbours are listed, so longer bonds may be left out.", "The remaining notes are on the crystal's structure and ground state.", "The gap in r²SCAN+rVV10 is typically 20 to 30% too narrow, by our tests."], "structure": {"cell": {"a": 5.147, "b": 3.637, "c": 9.014, "beta": 97.38}, "sites": [["Zr", "2e", 0.2153, 0.25, 0.3453], ["S", "2e", 0.0274, 0.25, 0.8285], ["S", "2e", 0.626, 0.25, 0.8317], ["S", "2e", 0.7375, 0.25, 0.4456]], "relaxed_in": "r²SCAN+rVV10", "starting_structure": "a calculated one from the Materials Project"}, "values": {"host_band_gap_eV": 1.98, "stable_charges": [0], "transition_levels": [], "formation_energy_with_fermi_level_at_valence_band_top_eV": {"0": 0.24}, "formation_energy_with_fermi_level_in_mid_gap_eV": 0.24, "growth_for_these_energies": {"favours_the_defect": "most", "chemical_potentials_from_elements_at_0_K_eV": {"S": -0.37}, "in_equilibrium_with": ["solid ZrS₂ from the Materials Project"]}, "opposite_growth": {"chemical_potentials_from_elements_at_0_K_eV": {"S": 0.0}, "in_equilibrium_with": ["elemental S"], "adds_to_formation_energy_eV": 0.37}}, "ground_state": {"method": "r²SCAN+rVV10", "program": "our DFT code", "energy_above_hull_meV_per_atom": 0, "magnetic_order": "none"}, "notes_on_the_results": {"notes": ["Aligned by the mean electrostatic potential, HSE06's valence-band top lies 0.35 eV below r²SCAN+rVV10's, and its conduction-band bottom 0.19 eV above r²SCAN+rVV10's, whose gap is 1.44 eV with the supercell's settings. Unless it is said below, a deep level stays put while those edges move, so its depth changes by that edge's shift.", "The defect is neutral at every Fermi level, with no level in the gap.", "At a charge of 0, one S atom nearby moves 1.1 Å, to lie between two empty sites, and then has 2 Zr at 2.44 Å."]}, "run_times": {"this_property": ["Our DFT code, r²SCAN single point, 2 runs (8 atoms): 8 s (60 k-points) and 21 s (210 k-points) on 4 vCPUs (Intel Xeon).", "Our DFT code, r²SCAN single point with band energies, 4 runs (8 atoms): from 9 s (60 k-points, bands at 125 k-points) to 20 s (120 k-points, bands at 4 k-points) on 4 vCPUs (Intel Xeon), summing to 58 s.", "Our DFT code, HSE06 single point with band energies (8 atoms, 96 k-points, bands at 3 k-points): 46 s on 16 vCPUs (AMD EPYC).", "Our DFT code, r²SCAN DFPT Γ-point phonons, permittivity and Born charges with their ground state (8 atoms, 96 k-points, 96-point k-mesh for the density and further k-points of its own for the field's response): 16 s on 16 vCPUs (AMD EPYC).", "pydefect, finite-size charge corrections, 6 runs: 2 s each on 4 vCPUs (AMD EPYC), summing to 12 s.", "Its runs, timed or not, include those on the perfect crystal, and any on an element, but not those behind its hull of competing phases."]}}